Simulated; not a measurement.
{"film": "amorphous In₂O₃", "defect": "an added water molecule", "series": "Water molecules in amorphous In₂O₃, from site to site", "method": "Plane-wave PAW DFT in our DFT code, at the one k-point (¼, ¼, ¼) and at the film's own fixed lattice. r²SCAN found the structures, with the middle of a smooth cutoff at 330 eV in the searches and then at 540 eV. HSE06, DD-PBE0 and HISS are single points at those structures, at 510 eV. DD-PBE0 has 1/ε∞ = 0.243 of exact exchange, by the film's calculated ε∞, and HISS is a double range-separated hybrid. An even number of electrons was relaxed without spin, and then tested for a lower magnetic state in r²SCAN, but not in the hybrids. \"HSE06, relaxed\" is no single point, but has each structure converged again in HSE06. At each charge DFT relaxed starting structures about the site. Where a first round of those gave a form of the wanted sort, with an even number of electrons, a learned potential proposed more. The lowest form of that sort was taken, which needn't be the lowest in the cell. Where hops were searched, it then settled, step by step, into any lower minimum that it reaches with its charge kept, either over less than 0.2 eV or, if that minimum is no hop away, by a way no higher than its lowest hop. The film wasn't annealed about it. Only the neutral molecule was searched, whole or split into two hydroxyls. For those, each H in turn was also tried on every O within 6 Å of the chosen one, so they needn't be neighbours. The first starts lay within about 3.5 Å of the chosen O, and were followed wherever they relaxed to. No dispersion correction was added, which would lower a molecule's energy in the film. Its turning and rattling are treated as harmonic vibrations, which is crude in a wide void. A formation energy counts from the free molecule at rest. The edges are from a 2×2×2 mesh through Γ. Electrons that spread over more than a quarter of the atoms are the band's, and give no value. Atoms' charges and spins, lengths and harmonic wavenumbers are r²SCAN's, the last with all but the defect's own atoms held. A free energy adds the ideal gases, those atoms' modes and an O₂'s spin states, less the chosen O's three modes for each O of the film that those atoms include or replace, and no other change in the film's vibrations or edges. To see whether the glass itself had relaxed, each of r²SCAN's forms was undone and relaxed, which can miss a gain. A form one hop away wasn't, and may include one. It's the end of a hop that was recorded, and others may end lower. In, Ga and Zn count as bonded to O, F or N within 2.65, 2.35 and 2.5 Å, and to Cl within 0.35 more. Two anions are bonded within 2.1 Å, or 2.3 with Cl. A metal's count of O leaves out an added O₂. Its bond to O is broken or made if it passes that length by 0.15 Å on both sides. Coordinates are in Å from the middle of the defect's anions, or from the O that has most of a lone hole, as are a form's distances to the chosen site and to other forms. The film's change leaves out any atom that is added or taken out, with its bonds.", "film's_making": "The film is modelled by 7 cubic, periodic and stoichiometric cells of 180 atoms, with no surface and no hydrogen of their own. A learned potential cooled each from a melt, at 30 K/ps from 1,900 to 700 K, at no pressure. Most compositions were cooled more slowly, but those like this one then tend to crystallise. 5 more of this film's cells were dropped for beginning to crystallise. r²SCAN relaxed the cells to zero pressure, though a cube keeps a shear stress of about 1 GPa, and aged them: it put a vacancy (neutral, and +2) or a proton at each O, or a hydride beside each metal atom, relaxed, undid that and relaxed again, and kept any form that was over 0.04 eV lower with no O–O or metal–metal bond. A wider search can still find lower ones. A sputtered or ALD film isn't made so, and its structure may differ.", "known_errors": "At 30 sites of ten such defects in three compositions, r²SCAN's search was repeated with up to twice the starts and other random shakes. Of their 55 forms, 51 kept their energy within 0.05 eV. The other four differed by 0.3 to 0.5 eV (20 to 35% of r²SCAN's mean gap), two each way, so a search can miss a lower form. In cells four times as large, relaxed again in r²SCAN at the lower cutoff and with no new search, 55 formation energies moved by 0.13 eV, and 39 levels by 0.12 (root mean squares; both about 9% of that gap). Those of charged added O, of two holes and of two trapped electrons moved by up to 0.5. At the same structures, 16 r²SCAN levels differed in VASP by 0.04 eV, and 47 formation energies by 0.08 (root mean squares; 3 and 6% of that gap).", "lab_check": "No energy or level of this defect in an amorphous film was compared with a measurement, so those and their trends with composition are unchecked. In crystals, the enthalpies of making Zn(OH)₂, GaOOH and In(OH)₃ from their metals' oxides and water vapour were compared with measured ones, at 298 K and with r²SCAN's harmonic modes. HSE06's were 20% off (0.14 eV for each H₂O; a root mean square), within our bar of 0.2 eV, DD-PBE0's 19%, HISS's 18% and r²SCAN's 6%. HSE06's changes between metals were off by 97% of the measured changes (0.2 eV), which misses our bar of 50%, mostly as it binds GaOOH's water too weakly. The other hybrids' were about as far off, and r²SCAN's by 25%.", "cell": {"atoms": "In72 O108", "side_Å": 13.55, "film's_density_g/cm³": 6.77}, "site": "cell 2, site 115, an O that was chosen beside its cell's widest void", "cell's_gap_eV": {"r²SCAN": 1.09, "HSE06": 2.04, "DD-PBE0": 2.66, "HISS": 2.96, "HSE06, relaxed": 2.1}, "charges": [{"charge": "0", "starting_structures": "178", "it_is": "two hydroxyls", "its_anions": [{"atom": "O", "its_metals_(and_how_many_O_each_has)": "In at 2.14 Å (5 O), In at 2.20 Å (5 O)", "Bader_charge_e": -1.3}, {"atom": "O", "its_metals_(and_how_many_O_each_has)": "In at 2.15 Å (5 O), In at 2.22 Å (5 O), In at 2.23 Å (6 O)", "Bader_charge_e": -1.27}], "hydrogen": [{"nearest_O_Å": 0.992, "next_O_Å": 1.74, "between_those_O_Å": 2.68, "nearest_O's_metals": "In at 2.15 Å (5 O), In at 2.22 Å (5 O), In at 2.23 Å (6 O)", "other_H_Å": 3.492, "Bader_charge_e": 0.63}, {"nearest_O_Å": 1.004, "next_O_Å": 1.55, "between_those_O_Å": 2.53, "nearest_O's_metals": "In at 2.14 Å (5 O), In at 2.20 Å (5 O)", "other_H_Å": 3.492, "Bader_charge_e": 0.61}], "from_the_chosen_site_Å": 2.24, "film's_change": {"furthest_move": "O by 1.17 Å", "move_over_0.5_Å": "4 O and 1 In", "bonds_broken": "4 In–O", "bonds_made": "4 In–O"}, "atoms_within_3.5_Å_xyz": "H -0.54 -0.99 0.53; O 0.40 -1.12 0.85; O -0.40 1.12 -0.85; In 1.58 0.18 -0.47; O -2.05 -0.64 0.45; In -1.36 1.31 1.16; H -0.19 2.01 -1.23; O 0.95 -0.80 -2.14; In -0.93 0.04 -2.63; O -0.12 3.16 0.62; O 3.24 -0.47 0.53; O 2.47 2.12 -0.65; In 0.22 -3.21 1.27; O -0.43 1.74 2.97", "its_own_atoms'_wavenumbers_cm⁻¹": [3206, 2900, 1327, 1103, 936, 908, 500, 458, 363, 349, 332, 225], "formation_energy_eV": {"r²SCAN": -1.45, "HSE06": -1.19, "DD-PBE0": -1.2, "HISS": -1.4, "HSE06, relaxed": -1.2}, "to_add_for_a_free_energy_eV": {"against": "0.01 bar of H₂O", "100 °C": 0.86}, "lowest_form_of_the_other_sort": {"it_is": "a whole molecule", "its_anions": [{"atom": "O", "its_metals_(and_how_many_O_each_has)": "In at 2.32 Å (6 O), In at 2.40 Å (6 O)", "Bader_charge_e": -1.29}], "hydrogen": [{"nearest_O_Å": 1.063, "next_O_Å": 1.37, "between_those_O_Å": 2.43, "nearest_O's_metals": "In at 2.32 Å (6 O), In at 2.40 Å (6 O)", "other_H_Å": 1.685, "Bader_charge_e": 0.64}, {"nearest_O_Å": 0.978, "next_O_Å": 1.97, "between_those_O_Å": 2.94, "nearest_O's_metals": "In at 2.32 Å (6 O), In at 2.40 Å (6 O)", "other_H_Å": 1.685, "Bader_charge_e": 0.63}], "from_the_chosen_site_Å": 3.13, "film's_change": {"furthest_move": "O by 0.35 Å", "bonds_made": "1 In–O"}, "atoms_within_3.5_Å_xyz": "O 0.00 0.00 0.00; H -0.32 -0.48 0.79; H 0.52 0.89 0.27; In -1.78 0.67 -1.33; In 0.96 -0.77 -2.06; O 1.12 2.11 0.42; O 0.10 1.23 -2.35; O 0.29 -2.75 0.16; O -1.17 -1.27 -2.17; O -2.69 -0.71 0.05; O -1.10 -1.21 2.45; O 2.60 0.49 -1.42; O 2.44 -0.38 1.91; In 2.20 -2.33 0.98; In 1.75 2.41 -1.61; In -2.03 -2.61 -0.78; O -2.04 2.69 -0.56", "its_own_atoms'_wavenumbers_cm⁻¹": [3477, 2010, 1578, 1170, 861, 787, 417, 295, 222], "formation_energy_eV": {"r²SCAN": -0.88, "HSE06": -0.47, "DD-PBE0": -0.49, "HISS": -0.51, "HSE06, relaxed": -0.48}, "to_add_for_a_free_energy_eV": {"against": "0.01 bar of H₂O", "100 °C": 0.83}}}], "two_hydroxyls_over_the_whole_molecule_eV": {"r²SCAN": -0.57, "HSE06": -0.71, "DD-PBE0": -0.71, "HISS": -0.89, "HSE06, relaxed": -0.72}, "note_on_the_runs": "A run of rough relaxations has up to four, with the time of all and the steps of the longest.", "run_times": ["rough r²SCAN relaxations of a search, in our DFT code, 49 runs (180 to 183 atoms): 116 to 3,282 s each on 4 vCPUs (AMD EPYC, Intel Xeon).", "relaxations with a learned potential, and not DFT (183 atoms): 6 s on one shared H100.", "r²SCAN relaxation and single point, in our DFT code, 3 runs (180 to 183 atoms): 180 to 773 s each on 8 vCPUs (AMD EPYC, Intel Xeon).", "single points in HSE06, DD-PBE0, HISS, with the search for lower states, in our DFT code, 2 runs (183 atoms): 40 to 45 s each on one H100.", "HSE06 relaxation and single point, in our DFT code, 2 runs (183 atoms): 27 to 30 s each on one H100.", "r²SCAN force constants by finite differences, in our DFT code, 3 runs (180 to 183 atoms): 488 to 1,211 s each on 8 vCPUs (Intel Xeon).", "the molecule H₂O in each method, with its modes, in our DFT code (3 atoms): 138 s on 8 vCPUs (AMD EPYC).", "rough r²SCAN relaxations of a search, in our DFT code (180 atoms): 54 s on 8 vCPUs (AMD EPYC).", "single points in HSE06, DD-PBE0, HISS, with the search for lower states, in our DFT code (180 atoms): 42 s on one H200.", "HSE06 relaxation and single point, in our DFT code (180 atoms): 24 s on one H200.", "single points in r²SCAN, HSE06, DD-PBE0, HISS, with the search for lower states, in our DFT code (180 atoms): 145 s on one H200.", "single points in HSE06, with the search for lower states, in our DFT code (180 atoms): 43 s on one H200."]}